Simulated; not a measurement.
{"formula": "LiGaS2", "space_group": "Pna2_1", "property": "relaxed structure and ground state", "method": {"name": "LDA", "program": "dft", "in_general": "The crystal is relaxed with density functional theory in a plane-wave PAW code, using LDA, the local density approximation, with spin. DFT starts from a learned potential's guess (PET-MAD or PET-OMat) where that lies near the starting structure, and from the starting structure too where the guess goes far. A few collinear magnetic orders are tried wherever a moment survives, and the relaxation keeps the starting symmetry unless such an order lowers it. All this is at 0 K, for perfectly ordered crystals, without zero-point energy, spin–orbit coupling, a Hubbard U or long-range dispersion forces.", "caveats": ["Its PAW files were made for PBE, and in tests two programs' LDA formation energies typically differed by 0.01 eV per atom, and by 0.02 in oxides."]}, "values": {"volume_Å3_per_atom": 19.02, "density_g_per_cm3": 3.07, "formation_energy_eV_per_atom": -1.07, "band_gap_eV": 3.08, "least_direct_gap_eV": 3.08, "magnetic_order": "none"}, "structure": {"cell": {"a": 6.428, "b": 7.714, "c": 6.136}, "sites": [["Li", "4a", 0.0852, 0.1219, 0], ["Ga", "4a", 0.0746, 0.6258, 0.0039], ["S", "4a", 0.0689, 0.6194, 0.3732], ["S", "4a", 0.0919, 0.1337, 0.3859]], "relaxed_in": "LDA", "starting_structure": "a measured one from the Crystallography Open Database", "before_relaxation": {"space_group": "Pna2_1", "cell": {"a": 6.513, "b": 7.863, "c": 6.218}, "sites": [["Li", "4a", 0.083, 0.123, 0], ["Ga", "4a", 0.0735, 0.626, 0.0068], ["S", "4a", 0.0662, 0.6164, 0.3734], ["S", "4a", 0.0944, 0.1367, 0.392]]}}, "measured": ["Measured at an unlisted temperature: a = 6.513 Å, b = 7.863 Å and c = 6.218 Å (Isaenko et al., Crystal Research and Technology 38, 379, 2003; COD 1531588). The relaxed volume is 4.5% smaller. In the measured cell, the relaxed fractional coordinates put every atom within 0.04 Å of its measured place."], "notes_on_the_results": {"notes": ["Relaxed LiGaS₂: space group Pna2_1, 16 atoms in the primitive cell, 19.02 Å³ per atom, 3.07 g/cm³", "Neighbours: Li has 4 S (2 at 2.36, 1 at 2.37 and 1 at 2.38 Å) [LiS₄ tetrahedron, angles 107 to 114°]. Ga has 4 S (1 at 2.25, 2 at 2.26 and 1 at 2.27 Å) [GaS₄ tetrahedron]. S1 has 2 Ga at 2.25 and 2.27 Å and 2 Li at 2.36 Å. S2 has 2 Ga at 2.26 Å and 2 Li at 2.37 and 2.38 Å. The shortest Li–Ga distance is 3.68 Å, Ga–Ga 3.74 Å and Li–Li 3.76 Å.", "Formation energy: −1.070 eV per atom, from bcc Li (space group Im-3m), α-Ga (space group Cmce) and orthorhombic S₈ (space group Fddd).", "Magnetism: no moments survive from a start with parallel spins.", "Band gap (LDA): 3.08 eV, direct, at Γ."]}, "run_times": {"this_calculation": ["LDA single point, 2 runs (16 atoms): 8 s (36 k-points, spin-polarised) and 11 s (120 k-points) on 4 vCPUs (AMD EPYC).", "LDA relaxation (16 atoms, 36 k-points, 6 steps): 9 s on 4 vCPUs (AMD EPYC).", "LDA single point with band energies, 2 runs (16 atoms, 36 k-points): 9 s (bands at 26 k-points) and 14 s (bands at 55 k-points) on 4 vCPUs (AMD EPYC).", "Together these used 3.4 vCPU-minutes."]}}